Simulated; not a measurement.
{"material": "amorphous SiO₂/largely crystalline HfO₂ with an oxide layer of 50% Hg and 50% Sc", "family": "dipole layers between amorphous silica and largely crystalline hafnia", "design": {"dopant": "Sc", "codopant": "Hg", "share": 50}, "added_cations_1e14_per_cm2": {"Hg": 3.63, "Sc": 3.63}, "method": "Learned potentials made this structure. NEP89 quenched the two films, and PET-MAD relaxed them, and then, with every mass set to 25 u, melted the middle of the stack at 5000 K, held it at 3200 K for 4.5 ps, cooled it to 1400 K in 9 ps and then to 100 K, and relaxed it. r²SCAN at 500 eV (PAW, Γ point, dipole correction) then relaxed it for up to 12 steps, towards 0.12 eV/Å. Atoms tagged 0 stayed where the potentials put them, and those tagged 2 moved as one body. The undoped stacks' and crystalline oxides' values were calculated beforehand in the DFT code, with the same PAW files. A threshold shift is the vacuum step of a blank, which is the same stack with a layer of HfO₂, less this stack's.", "check_against_measurements": "This method missed its check: for six elements, differences between mean shifts were 0.32 V off, where 0.25 was allowed and predicting no change gives 0.44. That supports a large change's direction, and not its size. The other quantities are unchecked. No measured shift was compared for Hg. Measured with Sc alone, in other stacks: −0.05 V for a whole film of its oxide, with fixed charge taken out (Adachi et al., ECS Transactions 11(4), 157, 2007).", "limits": "There is no silicon channel, gate metal or fixed charge, and the layer was put at the interface by hand. The potentials have no explicit long-range electrostatics. PET-MAD's energies favour large dipoles more than r²SCAN's do, so it probably exaggerates differences between layers. The slab's free faces can set its gap. The melt's height is fixed by an assumed volume for each oxide, which the added thickness mostly repeats.", "note": "This is one small glass. Its step scatters from glass to glass by 0.6 to 1.2 V, depending on the layer, so only the mean of many is a prediction. A state's shares are as the DFT code divides it among the atoms, and another division would give other shares.", "zero_of_the_shifts": "The blank only adds HfO₂ to HfO₂, which should shift nothing, yet its vacuum step lies 0.26 ± 0.05 V from that of the stack with no layer, for an unknown cause. So the zero of these shifts is unsure by about that much, and those from the blank were mostly more negative than the measured ones.", "left_out_of_the_mean_because": "the gap was under 0.2 eV", "r2SCAN": {"vacuum_step_hafnia_less_silica_eV": -1.618, "slab_gap_eV": 0.113, "highest_filled_state_shares": {"Si": 0.0, "O": 0.95, "Hf": 0.05, "Sc": 0.0, "Hg": 0.01}, "lowest_empty_state_shares": {"Si": 0.0, "O": 0.8, "Hf": 0.03, "Sc": 0.01, "Hg": 0.16}, "threshold_shift_V": -0.299, "largest_force_left_eV_per_angstrom": 0.111, "dopants": {"Hg": {"effective_coordination_number": 2.6, "oxygen_bond_angstrom": 2.223, "share_of_its_oxygens_on_Si": 0.18, "share_of_its_oxygens_on_Hf": 0.82}, "Sc": {"effective_coordination_number": 4.82, "oxygen_bond_angstrom": 2.061, "share_of_its_oxygens_on_Si": 0.35, "share_of_its_oxygens_on_Hf": 0.76}}, "Si_O_Si_bridges": 45, "oxygens_on_one_Si": 7, "O_O_bonds": 0}, "structure_from_the_learned_potentials": {"cell_angstrom": [10.5, 10.5, 29.0], "elements": "Si Si O O Si O Si O O O O O Si O O O Si O O O O Si O O Si O O O O O Si O O O O O O Si O O Si O O O Si O O O O O O Si O Si O O O Si O Si Si O Si Si Si Si Si O Si O Si O O O O Hf O Hf O O Hf O O Hf Hf Hf O Hf Hf O Hf O O O O O O O O Hf Hf O O O Hf Hf O Hf O O O O O Hf O O Hf Hf O O O Hf O O O O O Hf O O O Hf Hf O O O O Hf Hf Hf O O O O Sc O O O Sc Hg Sc Hg O O Hg O O Hg O O Sc O", "tags": "111011001010100101001111001110011000111011100111001000000111101000000110222122221111121121111222212122212212221121122211112111211122212211212121111111111111111111", "positions_angstrom": [[9.773, 7.473, 11.717], [9.99, 4.582, 11.303], [9.34, 7.553, 10.153], [8.092, 8.083, 7.828], [0.195, 2.817, 9.179], [8.635, 7.784, 12.83], [3.524, 4.917, 7.854], [3.116, 3.634, 6.91], [2.374, 9.182, 10.44], [4.098, 6.416, 5.362], [4.264, 3.04, 11.516], [0.769, 2.7, 5.933], [1.642, 9.532, 11.831], [2.774, 8.664, 6.332], [2.64, 6.227, 7.495], [7.555, 1.455, 9.837], [5.498, 5.743, 5.994], [0.228, 4.312, 9.882], [1.29, 6.825, 5.406], [4.812, 10.078, 5.926], [4.974, 8.646, 10.052], [4.748, 3.563, 10.06], [10.476, 5.998, 11.946], [4.067, 0.469, 10.934], [6.309, 0.128, 6.12], [5.06, 5.32, 7.501], [9.215, 6.795, 15.127], [10.436, 3.348, 12.297], [3.541, 4.434, 9.394], [6.863, 2.955, 7.564], [2.055, 2.389, 6.889], [5.141, 2.241, 9.19], [2.468, 9.249, 13.196], [10.346, 6.828, 7.747], [1.585, 2.335, 8.447], [8.13, 5.674, 8.842], [0.638, 5.469, 16.786], [7.456, 0.678, 11.28], [6.214, 1.322, 12.119], [6.619, 6.899, 5.938], [10.301, 1.612, 12.11], [10.327, 1.815, 10.365], [6.742, 6.915, 10.856], [3.594, 10.123, 8.361], [2.75, 7.057, 6.101], [10.12, 9.172, 14.546], [6.047, 4.501, 10.159], [7.201, 9.594, 11.033], [6.418, 1.572, 5.361], [9.166, 7.465, 5.506], [8.793, 0.946, 12.116], [3.431, 10.082, 6.755], [10.021, 4.987, 5.996], [7.791, 7.989, 6.221], [2.642, 0.963, 6.391], [6.151, 4.342, 5.387], [6.517, 0.387, 7.705], [6.099, 8.388, 11.232], [0.374, 8.584, 11.87], [3.797, 9.74, 9.914], [4.604, 1.53, 12.039], [9.66, 3.036, 7.916], [7.291, 5.497, 10.262], [9.029, 7.041, 8.668], [10.364, 6.546, 6.136], [6.956, 3.012, 5.93], [6.589, 1.735, 8.591], [8.534, 3.008, 5.534], [9.867, 3.431, 6.341], [8.372, 4.74, 11.227], [8.849, 8.213, 14.431], [7.341, 9.453, 5.668], [6.087, 7.399, 23.633], [8.479, 9.148, 21.626], [3.279, 0.398, 23.58], [5.588, 3.864, 17.423], [5.758, 2.149, 21.822], [9.896, 0.395, 22.111], [6.086, 0.399, 23.633], [3.229, 9.15, 21.623], [0.764, 6.792, 18.385], [7.211, 3.452, 18.726], [1.819, 2.261, 18.787], [3.695, 1.792, 19.393], [4.05, 1.809, 15.542], [7.23, 9.148, 23.21], [4.08, 7.793, 15.397], [8.881, 2.45, 19.225], [4.645, 7.399, 22.106], [2.232, 2.754, 15.868], [3.743, 5.698, 19.346], [7.021, 5.137, 16.32], [5.149, 8.968, 17.647], [5.758, 5.648, 21.821], [3.229, 2.15, 21.624], [0.837, 0.395, 23.636], [3.229, 5.652, 21.624], [4.353, 3.721, 19.945], [8.527, 3.9, 23.585], [9.561, 1.97, 15.709], [1.982, 5.646, 23.211], [6.086, 3.9, 23.635], [0.507, 9.147, 21.823], [3.918, 1.257, 13.474], [7.232, 5.648, 23.211], [1.982, 2.146, 23.211], [9.577, 3.854, 15.003], [7.231, 2.148, 23.211], [0.837, 3.897, 23.639], [3.277, 3.898, 23.579], [10.428, 1.504, 13.891], [0.987, 8.762, 17.743], [8.478, 2.15, 21.627], [9.079, 5.29, 16.263], [3.616, 4.549, 17.53], [3.278, 7.399, 23.582], [9.894, 7.396, 22.111], [4.646, 3.9, 22.107], [4.945, 0.33, 20.051], [0.336, 0.626, 16.419], [7.85, 1.338, 16.288], [7.68, 5.58, 19.545], [0.506, 5.647, 21.824], [2.843, 10.457, 18.576], [1.11, 0.551, 12.072], [7.39, 10.016, 18.528], [0.506, 2.147, 21.826], [3.138, 8.965, 17.288], [4.656, 1.983, 17.626], [5.324, 0.191, 15.37], [0.838, 7.396, 23.636], [1.983, 9.145, 23.21], [9.894, 3.896, 22.112], [4.521, 7.481, 20.046], [8.528, 7.399, 23.586], [8.528, 0.397, 23.584], [1.704, 5.172, 19.194], [5.848, 8.997, 19.518], [4.646, 0.4, 22.108], [1.679, 3.818, 17.515], [5.757, 9.149, 21.82], [9.926, 0.698, 19.714], [8.478, 5.651, 21.626], [9.949, 2.975, 17.552], [6.834, 10.155, 16.503], [5.761, 5.567, 18.644], [2.819, 10.173, 15.663], [9.014, 6.063, 18.166], [0.883, 0.338, 18.291], [5.775, 6.693, 15.866], [4.31, 9.48, 14.071], [9.028, 8.92, 19.178], [9.474, 4.053, 20.047], [5.144, 3.386, 15.501], [2.76, 6.231, 14.65], [10.256, 7.448, 20.0], [7.173, 7.472, 19.823], [1.149, 4.344, 14.03], [5.403, 8.533, 12.676], [7.53, 8.756, 15.217], [1.074, 10.407, 14.565], [2.836, 7.099, 18.043]]}, "structure_after_r2SCAN": {"cell_angstrom": [10.5, 10.5, 29.0], "elements": "Si Si O O Si O Si O O O O O Si O O O Si O O O O Si O O Si O O O O O Si O O O O O O Si O O Si O O O Si O O O O O O Si O Si O O O Si O Si Si O Si Si Si Si Si O Si O Si O O O O Hf O Hf O O Hf O O Hf Hf Hf O Hf Hf O Hf O O O O O O O O Hf Hf O O O Hf Hf O Hf O O O O O Hf O O Hf Hf O O O Hf O O O O O Hf O O O Hf Hf O O O O Hf Hf Hf O O O O Sc O O O Sc Hg Sc Hg O O Hg O O Hg O O Sc O", "tags": "111011001010100101001111001110011000111011100111001000000111101000000110222122221111121121111222212122212212221121122211112111211122212211212121111111111111111111", "positions_angstrom": [[9.866, 7.374, 11.686], [9.96, 4.468, 11.274], [9.409, 7.542, 10.146], [8.092, 8.083, 7.828], [0.196, 2.781, 9.154], [8.76, 7.797, 12.797], [3.524, 4.917, 7.854], [3.116, 3.634, 6.91], [2.508, 9.008, 10.398], [4.098, 6.416, 5.362], [4.287, 2.972, 11.496], [0.769, 2.7, 5.933], [1.77, 9.367, 11.773], [2.774, 8.664, 6.332], [2.64, 6.227, 7.495], [7.59, 1.468, 9.819], [5.498, 5.743, 5.994], [0.233, 4.262, 9.871], [1.29, 6.825, 5.406], [4.812, 10.078, 5.926], [5.105, 8.611, 9.948], [4.735, 3.54, 10.038], [10.422, 5.858, 11.957], [4.124, 0.375, 10.912], [6.309, 0.128, 6.12], [5.06, 5.32, 7.501], [9.677, 6.808, 14.99], [10.477, 3.247, 12.246], [3.527, 4.417, 9.395], [6.863, 2.955, 7.564], [2.055, 2.389, 6.889], [5.137, 2.212, 9.188], [2.653, 9.195, 13.127], [10.346, 6.828, 7.747], [1.585, 2.335, 8.447], [8.13, 5.674, 8.842], [1.096, 5.386, 16.638], [7.541, 0.642, 11.232], [6.285, 1.252, 12.078], [6.619, 6.899, 5.938], [10.393, 1.503, 12.03], [10.369, 1.733, 10.318], [6.838, 6.865, 10.85], [3.594, 10.123, 8.361], [2.75, 7.057, 6.101], [10.297, 9.262, 14.442], [6.019, 4.49, 10.149], [7.319, 9.562, 10.945], [6.418, 1.572, 5.361], [9.166, 7.465, 5.506], [8.865, 0.887, 12.111], [3.431, 10.082, 6.755], [10.021, 4.987, 5.996], [7.791, 7.989, 6.221], [2.642, 0.963, 6.391], [6.151, 4.342, 5.387], [6.517, 0.387, 7.705], [6.223, 8.355, 11.126], [0.626, 8.287, 11.902], [3.883, 9.66, 9.865], [4.681, 1.462, 11.969], [9.66, 3.036, 7.916], [7.302, 5.431, 10.237], [9.029, 7.041, 8.668], [10.364, 6.546, 6.136], [6.956, 3.012, 5.93], [6.589, 1.735, 8.591], [8.534, 3.008, 5.534], [9.867, 3.431, 6.341], [8.346, 4.592, 11.18], [9.123, 8.199, 14.356], [7.341, 9.453, 5.668], [6.664, 7.274, 23.471], [9.056, 9.023, 21.464], [3.856, 0.273, 23.418], [6.065, 3.764, 17.243], [6.335, 2.024, 21.66], [10.473, 0.27, 21.949], [6.664, 0.274, 23.471], [3.807, 9.025, 21.462], [1.26, 6.668, 18.223], [7.738, 3.35, 18.576], [2.3, 2.134, 18.648], [4.17, 1.673, 19.224], [4.43, 1.751, 15.415], [7.808, 9.023, 23.048], [4.408, 7.702, 15.269], [9.34, 2.282, 19.094], [5.222, 7.274, 21.944], [2.637, 2.682, 15.759], [4.23, 5.562, 19.21], [7.446, 5.124, 16.182], [5.598, 8.959, 17.492], [6.335, 5.523, 21.659], [3.806, 2.025, 21.462], [1.414, 0.27, 23.474], [3.806, 5.527, 21.462], [4.879, 3.6, 19.798], [9.104, 3.775, 23.423], [9.892, 1.9, 15.625], [2.56, 5.521, 23.049], [6.664, 3.775, 23.473], [1.085, 9.022, 21.661], [4.038, 1.181, 13.43], [7.809, 5.523, 23.049], [2.559, 2.022, 23.049], [9.937, 3.786, 14.952], [7.809, 2.023, 23.05], [1.414, 3.772, 23.477], [3.855, 3.774, 23.417], [10.673, 1.447, 13.795], [1.427, 8.648, 17.606], [9.056, 2.025, 21.465], [9.498, 5.294, 16.096], [4.101, 4.427, 17.428], [3.856, 7.274, 23.42], [10.472, 7.271, 21.949], [5.223, 3.775, 21.945], [5.469, 0.244, 19.887], [0.702, 0.56, 16.29], [8.182, 1.302, 16.274], [8.233, 5.345, 19.406], [1.084, 5.522, 21.662], [3.339, 10.33, 18.44], [1.145, 0.358, 11.947], [7.885, 9.986, 18.46], [1.084, 2.022, 21.664], [3.572, 8.846, 17.11], [5.16, 1.878, 17.485], [5.669, 0.109, 15.184], [1.416, 7.272, 23.474], [2.561, 9.02, 23.048], [10.472, 3.771, 21.95], [5.149, 7.343, 19.883], [9.105, 7.274, 23.424], [9.105, 0.272, 23.422], [2.174, 5.067, 19.06], [6.265, 8.95, 19.341], [5.224, 0.275, 21.946], [2.091, 3.702, 17.38], [6.334, 9.024, 21.658], [10.381, 0.418, 19.537], [9.056, 5.526, 21.464], [10.442, 2.817, 17.48], [7.141, 10.114, 16.361], [6.29, 5.422, 18.577], [3.143, 10.101, 15.58], [9.516, 5.905, 18.05], [1.384, 0.241, 18.091], [6.129, 6.612, 15.66], [4.522, 9.425, 13.946], [9.406, 8.812, 19.105], [9.945, 3.9, 19.891], [5.588, 3.287, 15.352], [3.118, 6.113, 14.384], [10.687, 7.387, 19.829], [7.758, 7.434, 19.412], [1.443, 4.25, 13.745], [5.546, 8.478, 12.576], [7.808, 8.608, 15.227], [1.371, 10.372, 14.43], [3.324, 7.01, 17.97]]}, "run_times": ["melt and quench of 2 cells with the learned potential PET-MAD, 64 runs (162 atoms): 2,800 to 8,957 s each on 4 vCPUs (AMD EPYC, Intel Xeon).", "r²SCAN relaxation, 122 runs (162 atoms): 133 to 1,452 s each on 16 vCPUs (AMD EPYC, Intel Xeon).", "HSE06 single point, 2 runs (162 atoms): 422 to 810 s each on 16 vCPUs (AMD EPYC, Intel Xeon)."]}